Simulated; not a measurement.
{"material": "amorphous SiO₂/largely crystalline HfO₂ with an oxide layer of 75% P and 25% La", "family": "dipole layers between amorphous silica and largely crystalline hafnia", "design": {"dopant": "La", "codopant": "P", "share": 75}, "added_cations_1e14_per_cm2": {"La": 1.81, "P": 5.44}, "method": "Learned potentials made this structure. NEP89 quenched the two films, and PET-MAD relaxed them, and then, with every mass set to 25 u, melted the middle of the stack at 5000 K, held it at 3200 K for 4.5 ps, cooled it to 1400 K in 9 ps and then to 100 K, and relaxed it. r²SCAN at 500 eV (PAW, Γ point, dipole correction) then relaxed it for up to 12 steps, towards 0.12 eV/Å. Atoms tagged 0 stayed where the potentials put them, and those tagged 2 moved as one body. The undoped stacks' and crystalline oxides' values were calculated beforehand in the DFT code, with the same PAW files. A threshold shift is the vacuum step of a blank, which is the same stack with a layer of HfO₂, less this stack's. In trials with P alone, no chain of bonds joined the silica to the hafnia in 3 of 16 cells. The shift of such a cell is that of two separate faces with the oxide between them, and not of a bonded gate stack.", "check_against_measurements": "This method missed its check: for six elements, differences between mean shifts were 0.32 V off, where 0.25 was allowed and predicting no change gives 0.44. That supports a large change's direction, and not its size. The other quantities are unchecked. No measured shift was compared for P.", "limits": "There is no silicon channel, gate metal or fixed charge, and the layer was put at the interface by hand. The potentials have no explicit long-range electrostatics. PET-MAD's energies favour large dipoles more than r²SCAN's do, so it probably exaggerates differences between layers. The slab's free faces can set its gap. The melt's height is fixed by an assumed volume for each oxide, which the added thickness mostly repeats.", "note": "This is one small glass. Its step scatters from glass to glass by 0.6 to 1.2 V, depending on the layer, so only the mean of many is a prediction. A state's shares are as the DFT code divides it among the atoms, and another division would give other shares.", "zero_of_the_shifts": "The blank only adds HfO₂ to HfO₂, which should shift nothing, yet its vacuum step lies 0.26 ± 0.05 V from that of the stack with no layer, for an unknown cause. So the zero of these shifts is unsure by about that much, and those from the blank were mostly more negative than the measured ones.", "threshold_shift_of_all_cells_V": {"mean": -0.51, "standard_error": 0.103, "cells": 127, "mean_from_the_stack_with_no_layer": -0.246}, "r2SCAN": {"vacuum_step_hafnia_less_silica_eV": -0.042, "slab_gap_eV": 4.075, "highest_filled_state_shares": {"O": 0.95, "Si": 0.0, "Hf": 0.05, "P": 0.0, "La": 0.0}, "lowest_empty_state_shares": {"O": 0.08, "Si": 0.02, "Hf": 0.0, "P": 0.0, "La": 0.9}, "threshold_shift_V": -1.327, "largest_force_left_eV_per_angstrom": 0.113, "dopants": {"La": {"effective_coordination_number": 4.9, "oxygen_bond_angstrom": 2.412, "share_of_its_oxygens_on_Si": 0.27, "share_of_its_oxygens_on_Hf": 0.27}, "P": {"effective_coordination_number": 3.94, "oxygen_bond_angstrom": 1.537, "share_of_its_oxygens_on_Si": 0.08, "share_of_its_oxygens_on_Hf": 0.67}}, "Si_O_Si_bridges": 46, "oxygens_on_one_Si": 4, "O_O_bonds": 0}, "structure_from_the_learned_potentials": {"cell_angstrom": [10.5, 10.5, 30.0], "elements": "O O Si O O O O Si Si O O Si O O O Si O O Si Si Si O O Si O O O Si O O Si Si O O O O O Si Si O O O Si Si O O Si O O Si O O O O O O O O O Si O Si Si O O O O Si Si O O Si Hf O O O Hf Hf O O O Hf O Hf O Hf Hf O O Hf Hf O O O O Hf O O O O Hf Hf O Hf Hf O O O O O O O O O Hf Hf Hf Hf O O O O O Hf O O Hf O O O O Hf O O O Hf Hf O O O Hf O O O O O P O O O O O O O O O P O O La O P O P P La P O O O", "tags": "10001011101011000110110111110011001110110101000100010101111001010000100011221212111121222222212221121212211211221112122212211111111212221122122111111111111111111111111111", "positions_angstrom": [[10.023, 3.398, 9.544], [0.514, 7.755, 7.94], [7.578, 5.099, 5.978], [5.448, 2.96, 7.332], [1.712, 7.576, 11.517], [6.96, 9.418, 5.761], [8.976, 10.431, 15.793], [9.766, 4.678, 10.557], [2.576, 0.518, 9.433], [1.35, 4.02, 5.394], [2.58, 10.227, 10.934], [0.034, 3.964, 6.378], [1.257, 1.452, 9.59], [3.628, 1.755, 14.491], [3.249, 5.728, 5.624], [6.077, 6.374, 8.232], [7.47, 6.648, 5.404], [9.915, 6.066, 9.698], [10.181, 1.8, 9.701], [3.808, 7.034, 6.388], [7.208, 4.283, 12.141], [8.191, 4.595, 10.926], [5.039, 7.69, 5.559], [8.979, 9.338, 11.684], [1.648, 7.73, 15.428], [8.304, 9.526, 10.205], [6.909, 1.153, 10.618], [4.194, 4.082, 11.27], [6.71, 7.757, 7.665], [0.316, 5.029, 7.57], [6.953, 10.337, 9.627], [5.515, 7.81, 10.557], [4.504, 6.445, 7.762], [2.979, 3.756, 7.465], [8.634, 7.879, 12.319], [3.645, 2.923, 12.271], [0.214, 4.728, 11.828], [4.164, 3.02, 8.289], [7.995, 1.432, 11.807], [0.087, 9.543, 11.736], [4.05, 3.232, 5.141], [2.025, 6.124, 9.283], [5.555, 2.891, 5.726], [1.686, 9.206, 11.861], [9.461, 0.794, 8.572], [3.743, 1.508, 8.698], [9.966, 0.881, 7.042], [5.772, 9.294, 9.989], [0.534, 10.145, 6.73], [2.902, 4.169, 5.874], [2.411, 9.718, 8.469], [6.194, 6.523, 9.816], [6.595, 4.036, 5.214], [5.714, 4.346, 11.628], [0.008, 2.388, 6.766], [6.023, 7.652, 12.061], [2.276, 3.838, 14.156], [3.224, 5.388, 11.523], [3.938, 7.649, 10.363], [0.559, 6.25, 8.58], [9.084, 4.483, 5.812], [7.295, 7.196, 12.961], [1.488, 8.949, 7.384], [4.252, 3.802, 9.693], [8.576, 0.774, 6.232], [6.12, 1.372, 5.551], [6.996, 5.216, 7.513], [7.029, 0.372, 6.487], [2.726, 6.65, 10.621], [2.605, 8.134, 6.498], [6.599, 0.377, 8.111], [6.583, 7.89, 6.04], [9.415, 3.601, 20.629], [4.93, 7.446, 18.822], [6.507, 5.58, 24.851], [1.588, 0.332, 23.045], [4.359, 3.5, 20.751], [2.699, 9.079, 23.327], [7.585, 2.752, 12.657], [9.365, 3.83, 22.846], [6.956, 7.831, 14.39], [9.077, 9.479, 17.53], [8.268, 4.063, 19.123], [6.902, 5.47, 19.263], [4.065, 2.082, 24.815], [8.895, 0.559, 20.655], [0.113, 0.328, 24.432], [4.118, 0.332, 22.851], [9.314, 2.081, 24.806], [2.702, 2.081, 23.336], [7.949, 5.579, 23.323], [9.312, 5.584, 24.802], [6.509, 9.075, 24.851], [1.979, 9.014, 17.834], [1.256, 2.08, 24.859], [5.364, 0.326, 24.436], [4.116, 3.829, 22.852], [7.57, 7.355, 19.253], [4.81, 10.433, 18.113], [6.835, 3.827, 23.044], [4.307, 7.523, 20.711], [5.362, 7.327, 24.429], [8.487, 9.113, 21.266], [5.363, 3.828, 24.437], [7.951, 2.079, 23.329], [7.942, 10.309, 18.988], [5.463, 5.324, 20.629], [1.586, 3.83, 23.046], [5.286, 1.874, 20.315], [5.695, 4.708, 17.735], [9.363, 7.328, 22.84], [6.835, 0.328, 23.041], [2.796, 5.667, 21.084], [4.463, 2.69, 16.973], [7.32, 9.767, 15.075], [0.11, 3.829, 24.434], [0.956, 7.325, 17.472], [2.699, 5.581, 23.329], [1.255, 5.582, 24.853], [9.367, 0.333, 22.844], [7.094, 8.944, 16.882], [4.113, 7.327, 22.845], [6.508, 2.076, 24.855], [3.948, 0.376, 20.607], [7.946, 2.155, 21.252], [0.804, 4.355, 20.13], [6.121, 9.082, 18.704], [2.966, 2.109, 21.295], [2.32, 0.432, 19.405], [7.283, 5.562, 13.182], [10.269, 1.844, 20.285], [0.11, 7.329, 24.426], [8.291, 5.606, 21.135], [1.582, 7.33, 23.034], [4.065, 9.077, 24.801], [7.949, 9.078, 23.321], [4.214, 0.782, 16.301], [10.101, 8.047, 18.787], [6.833, 7.329, 23.034], [1.257, 9.076, 24.851], [9.151, 7.392, 20.593], [9.314, 9.08, 24.797], [4.064, 5.582, 24.807], [5.945, 0.535, 15.31], [3.576, 5.062, 16.619], [9.57, 5.958, 14.58], [2.836, 8.377, 14.65], [3.581, 3.94, 18.933], [2.187, 9.203, 13.425], [9.475, 1.511, 11.139], [1.949, 6.245, 18.844], [2.237, 0.818, 16.936], [9.556, 7.779, 16.309], [10.374, 5.616, 16.911], [8.166, 10.484, 12.666], [7.824, 5.868, 16.443], [4.249, 4.078, 17.568], [0.531, 6.688, 20.841], [3.665, 9.349, 15.442], [1.178, 5.701, 13.61], [5.447, 9.249, 20.653], [3.6, 3.131, 13.887], [4.795, 4.038, 14.225], [1.672, 0.012, 18.096], [1.488, 5.702, 20.205], [5.506, 5.913, 15.473], [9.242, 6.238, 16.045], [0.14, 0.155, 18.157], [2.983, 8.94, 21.158], [3.624, 7.179, 14.112]]}, "structure_after_r2SCAN": {"cell_angstrom": [10.5, 10.5, 30.0], "elements": "O O Si O O O O Si Si O O Si O O O Si O O Si Si Si O O Si O O O Si O O Si Si O O O O O Si Si O O O Si Si O O Si O O Si O O O O O O O O O Si O Si Si O O O O Si Si O O Si Hf O O O Hf Hf O O O Hf O Hf O Hf Hf O O Hf Hf O O O O Hf O O O O Hf Hf O Hf Hf O O O O O O O O O Hf Hf Hf Hf O O O O O Hf O O Hf O O O O Hf O O O Hf Hf O O O Hf O O O O O P O O O O O O O O O P O O La O P O P P La P O O O", "tags": "10001011101011000110110111110011001110110101000100010101111001010000100011221212111121222222212221121212211211221112122212211111111212221122122111111111111111111111111111", "positions_angstrom": [[10.049, 3.411, 9.537], [0.514, 7.755, 7.94], [7.578, 5.099, 5.978], [5.448, 2.96, 7.332], [1.718, 7.618, 11.495], [6.96, 9.418, 5.761], [8.944, 10.602, 15.672], [9.786, 4.688, 10.562], [2.577, 0.522, 9.43], [1.35, 4.02, 5.394], [2.597, 10.253, 10.922], [0.034, 3.964, 6.378], [1.254, 1.449, 9.569], [3.635, 1.793, 14.375], [3.249, 5.728, 5.624], [6.077, 6.374, 8.232], [7.47, 6.648, 5.404], [9.912, 6.069, 9.686], [10.183, 1.812, 9.698], [3.808, 7.034, 6.388], [7.219, 4.311, 12.131], [8.213, 4.591, 10.918], [5.039, 7.69, 5.559], [8.989, 9.365, 11.648], [1.689, 7.836, 15.4], [8.315, 9.549, 10.17], [6.903, 1.169, 10.608], [4.224, 4.132, 11.231], [6.71, 7.757, 7.665], [0.316, 5.029, 7.57], [6.954, 10.351, 9.629], [5.524, 7.821, 10.548], [4.504, 6.445, 7.762], [2.979, 3.756, 7.465], [8.662, 7.891, 12.245], [3.665, 2.946, 12.18], [0.239, 4.764, 11.823], [4.164, 3.02, 8.289], [7.987, 1.456, 11.8], [0.095, 9.587, 11.692], [4.05, 3.232, 5.141], [2.026, 6.143, 9.277], [5.555, 2.891, 5.726], [1.688, 9.246, 11.846], [9.461, 0.794, 8.572], [3.743, 1.508, 8.698], [9.966, 0.881, 7.042], [5.78, 9.302, 9.972], [0.534, 10.145, 6.73], [2.902, 4.169, 5.874], [2.411, 9.718, 8.469], [6.199, 6.528, 9.809], [6.595, 4.036, 5.214], [5.739, 4.411, 11.586], [0.008, 2.388, 6.766], [6.048, 7.667, 12.042], [2.278, 3.872, 14.054], [3.247, 5.425, 11.495], [3.946, 7.675, 10.335], [0.559, 6.25, 8.58], [9.084, 4.483, 5.812], [7.337, 7.235, 12.937], [1.488, 8.949, 7.384], [4.295, 3.839, 9.656], [8.576, 0.774, 6.232], [6.12, 1.372, 5.551], [6.996, 5.216, 7.513], [7.029, 0.372, 6.487], [2.731, 6.685, 10.612], [2.605, 8.134, 6.498], [6.599, 0.377, 8.111], [6.583, 7.89, 6.04], [9.342, 3.826, 20.532], [4.919, 7.648, 18.76], [6.437, 5.823, 24.763], [1.518, 0.575, 22.957], [4.278, 3.744, 20.67], [2.629, 9.322, 23.239], [7.567, 2.774, 12.646], [9.295, 4.074, 22.759], [6.988, 7.912, 14.338], [9.066, 9.724, 17.444], [8.217, 4.295, 19.016], [6.859, 5.7, 19.187], [3.995, 2.325, 24.728], [8.811, 0.795, 20.587], [0.042, 0.572, 24.344], [4.048, 0.576, 22.763], [9.243, 2.325, 24.719], [2.632, 2.325, 23.248], [7.879, 5.822, 23.236], [9.242, 5.828, 24.715], [6.438, 9.318, 24.764], [1.989, 9.211, 17.763], [1.186, 2.323, 24.771], [5.294, 0.57, 24.348], [4.045, 4.072, 22.764], [7.55, 7.58, 19.164], [4.82, 10.621, 18.0], [6.764, 4.071, 22.956], [4.252, 7.78, 20.636], [5.292, 7.57, 24.342], [8.406, 9.335, 21.175], [5.293, 4.071, 24.349], [7.881, 2.322, 23.241], [7.916, 10.537, 18.89], [5.406, 5.534, 20.537], [1.515, 4.073, 22.958], [5.219, 2.124, 20.249], [5.658, 4.883, 17.655], [9.292, 7.572, 22.752], [6.765, 0.572, 22.954], [2.736, 5.855, 21.003], [4.469, 2.839, 16.875], [7.308, 9.89, 14.986], [0.04, 4.073, 24.347], [0.944, 7.541, 17.43], [2.629, 5.825, 23.242], [1.185, 5.826, 24.765], [9.297, 0.577, 22.757], [7.086, 9.124, 16.808], [4.043, 7.57, 22.758], [6.438, 2.319, 24.768], [3.883, 0.629, 20.531], [7.88, 2.407, 21.16], [0.757, 4.544, 20.034], [6.113, 9.278, 18.633], [2.889, 2.343, 21.199], [2.328, 0.704, 19.232], [7.304, 5.598, 13.162], [10.177, 2.058, 20.161], [0.04, 7.572, 24.339], [8.227, 5.839, 21.035], [1.512, 7.573, 22.947], [3.995, 9.321, 24.714], [7.879, 9.322, 23.234], [4.259, 0.92, 16.206], [10.081, 8.293, 18.717], [6.763, 7.572, 22.946], [1.187, 9.32, 24.764], [9.108, 7.626, 20.515], [9.244, 9.324, 24.709], [3.993, 5.826, 24.719], [5.962, 0.689, 15.162], [3.569, 5.191, 16.489], [9.541, 6.19, 14.5], [2.873, 8.462, 14.61], [3.527, 4.111, 18.812], [2.187, 9.276, 13.396], [9.463, 1.544, 11.129], [1.921, 6.439, 18.772], [2.256, 0.962, 16.738], [9.552, 7.99, 16.244], [10.393, 5.818, 16.803], [8.165, 10.495, 12.632], [7.833, 6.066, 16.397], [4.229, 4.223, 17.468], [0.473, 6.869, 20.753], [3.733, 9.428, 15.369], [1.166, 5.752, 13.647], [5.391, 9.486, 20.564], [3.603, 3.172, 13.794], [4.788, 4.088, 14.126], [1.69, 0.225, 17.94], [1.435, 5.887, 20.122], [5.53, 5.977, 15.367], [9.239, 6.452, 15.977], [0.161, 0.38, 17.974], [2.916, 9.187, 21.055], [3.628, 7.257, 14.045]]}, "run_times": ["melt and quench of 2 cells with the learned potential PET-MAD, 64 runs (170 atoms): 2,454 to 5,757 s each on 4 vCPUs (AMD EPYC, Intel Xeon).", "r²SCAN relaxation, 128 runs (170 atoms): 108 to 1,222 s each on 16 vCPUs (AMD EPYC, Intel Xeon).", "HSE06 single point, 4 runs (170 atoms): 408 to 921 s each on 16 vCPUs (AMD EPYC, Intel Xeon)."]}